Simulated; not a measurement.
{"formula": "Cr3GeC", "space_group": "Cmcm", "property": "altermagnetism and spin splitting", "method": {"name": "r²SCAN", "program": "dft", "known_error": "Its classing of a given order agreed with a second analysis for all 137 antiferromagnets in our tests, so it is as sure as the calculated order and structure."}, "notes": ["The remaining notes are on the crystal's structure and ground state.", "r²SCAN can give a metal moments that are too large, or that the real one lacks, and can choose the wrong order."], "structure": {"cell": {"a": 2.879, "b": 10.411, "c": 7.876}, "sites": [["Cr", "4c", 0, 0.0318, 0.25], ["Cr", "8f", 0, 0.3734, 0.0465], ["Ge", "4c", 0, 0.739, 0.25], ["C", "4a", 0, 0, 0]], "relaxed_in": "r²SCAN", "starting_structure": "a calculated one from the Materials Project"}, "values": {"is_altermagnet": false, "largest_spin_moment_within_a_sphere_μB": 1.99}, "ground_state": {"method": "r²SCAN", "program": "dft", "energy_above_hull_meV_per_atom": 0, "magnetic_order": "antiferromagnetic"}, "notes_on_the_results": {"notes": ["In the calculated order, spins are opposed in all of the Cr1–Cr2 pairs at 2.71 Å and in none of the Cr2–Cr2 pairs at 2.74 Å. An element's sites are numbered as they come in the structure. The real crystal's pattern can be another.", "It isn't an altermagnet, since a translation takes one spin's atoms to the other's, which makes the two spins' bands the same at every k-point. None of the orders that were searched is one."]}}